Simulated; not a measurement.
{"formula": "CePuMn2As2O2", "space_group": "P4mm", "property": "a calculation that gave no result", "of": {"calculation": "small strains"}, "method": {"name": "small strains, for the crystal as relaxed in r²SCAN", "program": "The DFT code for the ground state"}, "notes": ["The remaining notes are on the crystal's structure and ground state.", "r²SCAN leaves the 4f electron of trivalent Ce at the Fermi level, which can make an insulator a metal. A partly filled 4f shell has several states in r²SCAN, and a calculation can end in one that is up to 0.1 eV per atom above the lowest.", "A partly filled 5f shell has several states in r²SCAN, and a calculation can end in one that is up to 0.1 eV per atom above the lowest, with another gap and another ranking of the magnetic orders. In our tests, r²SCAN's volumes for metals with moments on plutonium ran from 6% too small to 10% too large.", "The ground state's moments on plutonium are the spins alone, without the orbital moments that spin–orbit coupling brings. The real moments on plutonium, and their order, may be quite different, and in many such metals they vanish.", "Spin–orbit coupling, which is left out, splits the 5f bands of plutonium, and DFT can miss strong correlation in them, so the real states at the Fermi level may be quite different.", "r²SCAN can give a metal moments that are too large, or that the real one lacks, and can choose the wrong order."], "caution": "The crystal's structure or ground state is in some doubt; see the notes after the results.", "structure": {"cell": {"a": 4.044, "c": 8.906}, "sites": [["Ce", "1a", 0, 0, 0], ["Pu", "1b", 0.5, 0.5, 0.268], ["Mn", "2c", 0.5, 0, 0.6324], ["As", "1a", 0, 0, 0.4613], ["As", "1b", 0.5, 0.5, 0.8037], ["O", "2c", 0.5, 0, 0.1358]], "relaxed_in": "r²SCAN", "starting_structure": "a calculated one from the Open Quantum Materials Database"}, "ground_state": {"method": "r²SCAN", "program": "dft", "energy_above_hull_meV_per_atom": 0, "magnetic_order": "ferrimagnetic", "kind_of_order_is_decided_in_this_method": false}, "notes_on_the_results": {"notes": ["A strained cell's electrons did not reach self-consistency.", "The remaining notes are on the crystal's structure and ground state.", "In its magnetic order, a distortion shifts atoms by up to 0.01 Å, which is averaged out in the structure that is given.", "A further run with spin–orbit coupling ended with markedly other moments than the ground state's, which may or may not be the coupling's doing.", "Its orders lie further apart than couplings of spins could put them, mostly by their fillings of the 5f orbitals, so the order is in doubt."]}, "run_times": {"this_calculation": ["r²SCAN relaxation in a fixed cell for the elastic constants, with its SCF unconverged, 6 runs (8 atoms, 2,312 k-points, spin-polarised): 25 to 77 min each on 16 vCPUs (Intel Xeon), summing to 4.5 h."]}}